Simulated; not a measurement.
{"molecule": "RuCl", "what": "The cross section and rate for the ionisation of ruthenium monochloride by electrons, with its polarisability, in the gas", "formula": "ClRu", "about": "Each species is calculated as one molecule in vacuum, in its lowest form found. Molecules are chosen to fill series, and some have never been made.", "series": ["The ions of MCl, in the gas", "The ions of RuX, in the gas", "The ions of RuOₙCl, in the gas", "The ions of RuHₙCl, in the gas", "The ions of RuFₙCl, in the gas", "The ions of RuClₙ, in the gas", "The ions of RuClBrₙ, in the gas", "The ions of RuCl(CO)ₙ, in the gas"], "method": {"structure": "The lowest form found of the neutral, a quartet, from starts that the learned potential OrbMol-v2 proposed. It was relaxed in ωB97X-D3(BJ), in PySCF.", "cross_section": "The binary-encounter-Bethe (BEB) model of Kim and Rudd (Phys. Rev. A 50, 3954), a formula with no fitted constant, on the binding and kinetic energies of Hartree–Fock orbitals from PySCF 2.15.1. Those are in def2-TZVP. The level with the largest share (86%) of the orbital that ωB97X-D3(BJ)'s ion lacks is moved to ωB97M-V's vertical ionisation energy, as is any that lies above that, and the others keep Hartree–Fock's energies, which are often too deep. The rates depend strongly on those levels, so they're rougher than the peak. It's the total over all the ions that a collision gives, but leaves out excitation followed by autoionisation. Orbitals of like energies are listed together. Atoms beyond Ne have that basis uncontracted, and SBKJC core potentials, after Huo and Kim (Chem. Phys. Lett. 319, 576). Ionisation from those cores is left out.", "on_G₀W₀'s_levels": "The same sum, on ωB97X-D3(BJ)'s orbitals in that basis, with their binding energies from PySCF's G₀W₀ (density-fitted, by analytic continuation), and with no level moved. Each estimates a band of the photoelectron spectrum, without spin–orbit coupling, though beyond about 20 eV a real band often breaks up into satellites. Levels that DFT puts deeper than 40 eV only keep DFT's energies, and are marked so. A level's make-up is Löwdin's, in the free atoms' orbitals. Each spin has levels of its own, which only roughly stand for the ion's multiplets.", "dipole_and_polarisability": "ωB97M-V without its VV10 term, in PySCF, with all electrons in x2c-TZVPPall and diffuse functions. The polarisability is the electronic part alone, from the dipole in small static fields."}, "checks_against_measurements": ["On 1 measured peak cross section of a transition metal's compound, BEB on Hartree–Fock's levels is off by 0.30 Å² (2.0%), but that is too few to judge. BEB on G₀W₀'s levels is off by 9.7%.", "The rates, and the cross sections away from the peak, aren't checked.", "On 23 measured first photoelectron bands of transition metals' compounds (mostly closed shells), G₀W₀ is off by a mean of 0.25 eV (2.6%) and at most 0.7 eV, which passes the limit of 5% that was set beforehand. Their deeper levels aren't checked.", "On 16 measured polarisabilities (of hydrides, halides, three metallocenes and OsO4), ωB97M-V is off by a mean of 0.31 Å³ (3.6%), which passes the limit of 6% that was set beforehand, as do its trends. It had no case like this one, so this counts as unchecked."], "vertical_ionisation_energy_eV": {"ωB97M-V": 8.41, "PBE0-D3(BJ)": 8.27, "r²SCAN-D4": 8.16, "B2GP-PLYP-D3(BJ)": 8.29, "CCSD(T)": 8.22}, "Hartree–Fock_orbitals_[binding_eV,kinetic_eV,electrons]": [[9.2, 51.5, 2, "moved to the ionisation energy"], [9.8, 36.9, 3], [11.4, 36.4, 2], [11.7, 25.5, 1], [12.2, 62.7, 2], [13.2, 59.9, 2], [13.8, 50.5, 1], [26.9, 15.2, 2], [56.3, 60.1, 3], [62.3, 59.5, 3], [84.1, 37.2, 1], [89.0, 36.7, 1]], "BEB_cross_section_Å²": {"10 eV": 0.267, "12 eV": 1.02, "15 eV": 2.62, "20 eV": 4.88, "30 eV": 7.52, "50 eV": 9.41, "70 eV": 9.69, "100 eV": 9.33, "200 eV": 7.38, "500 eV": 4.35, "1000 eV": 2.64}, "its_peak": {"eV": 68, "Å²": 9.7}, "BEB_rate_coefficient_for_Maxwellian_electrons_m³_per_s": {"kT = 2 eV": {"value": 5.2e-16, "with_the_methods'_highest_and_lowest_ionisation_energies": [5.2e-16, 5.6e-16]}, "kT = 3 eV": {"value": 3.5e-15, "with_the_methods'_highest_and_lowest_ionisation_energies": [3.5e-15, 3.6e-15]}, "kT = 5 eV": {"value": 1.9e-14, "with_the_methods'_highest_and_lowest_ionisation_energies": [1.9e-14, 1.9e-14]}, "kT = 10 eV": {"value": 8.1e-14, "with_the_methods'_highest_and_lowest_ionisation_energies": [8.1e-14, 8.3e-14]}}, "on_G₀W₀'s_levels": {"G₀W₀_levels_[binding_eV,kinetic_eV,electrons,make-up]": [[8.2, 58.4, 2, "80% Ru 4d, 20% Cl 3p"], [9.1, 48.1, 3, "49% Ru 4d, 45% Cl 3p"], [10.2, 63.7, 2, "93% Ru 4d"], [10.6, 29.0, 2, "76% Cl 3p, 24% Ru 4d"], [11.4, 27.8, 1, "82% Cl 3p"], [11.5, 43.7, 2, "57% Ru 4d, 43% Cl 3p"], [12.4, 40.9, 1, "53% Cl 3p, 43% Ru 4d"], [23.0, 15.5, 2, "93% Cl 3s"], [51.2, 60.3, 3, "100% Ru 4p", "DFT's"], [53.7, 60.1, 3, "100% Ru 4p", "DFT's"], [74.8, 37.3, 1, "100% Ru 4s", "DFT's"], [77.0, 37.3, 1, "100% Ru 4s", "DFT's"]], "BEB_cross_section_Å²": {"10 eV": 0.421, "12 eV": 1.46, "15 eV": 3.41, "20 eV": 5.91, "30 eV": 8.81, "50 eV": 10.8, "70 eV": 11.0, "100 eV": 10.6, "200 eV": 8.3, "500 eV": 4.85, "1000 eV": 2.94}, "its_peak": {"eV": 66, "Å²": 11.1}, "BEB_rate_coefficient_for_Maxwellian_electrons_m³_per_s": {"kT = 2 eV": 7.1e-16, "kT = 3 eV": 4.5e-15, "kT = 5 eV": 2.3e-14, "kT = 10 eV": 9.7e-14}, "agreement": "Its first level, at 8.17 eV, is 1% below ωB97M-V's vertical ionisation energy without its spin–orbit shift. Its peak is 14% above that on Hartree–Fock's levels, and its rate at kT = 3 eV is 31% above theirs."}, "in_ωB97M-V": {"dipole_moment_D": 5.27, "mean_polarisability_Å³": 7.57}, "atoms_in_ωB97X-D3(BJ)_Å": "Ru 0.000 0.000 0.000; Cl 0.238 1.014 2.011", "notes_on_the_results": {"doubts": ["The spin–orbit shift, which is only rough for a transition metal's ions, is 0.16 eV for the vertical ionisation energy."]}, "run_times": ["ωB97X-D3(BJ) relaxations of a neutral species, with its vibrations, and its single points in four functionals and with spin–orbit coupling, and its ions at that structure, its Hartree–Fock orbitals and its dipole in small fields, in PySCF (2 atoms): 379 s on 4 vCPUs (AMD EPYC).", "ωB97X-D3(BJ) single points of a neutral and its cation, with the neutral's Hartree–Fock orbitals and G0W0 levels, in PySCF (2 atoms): 46 s on 4 vCPUs (Intel Xeon)."]}